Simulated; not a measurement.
{"fragment": "C2H4", "formula": "C2H4", "face": "θ-CuAl₂(001)", "about": "Part of a network of reactions for the thermal atomic layer deposition of CuAl2 on itself. The slab was cut from the crystal at rev-vdW-DF2's lattice (a = 6.044, c = 4.870 Å), and is 7.1 Å thick, with its lowest 55% of atoms held and Al outermost. In rev-vdW-DF2 it had the lowest surface energy of 29 endings of 9 low-index faces that aren't polar, each in its smallest cell, at chemical potentials midway between those of the film's equilibria with its two neighbouring solids. In rev-vdW-DF2's tests of this slab with Cl, CO and an adatom, a finer k-mesh than the energies' moved an energy of adsorption by up to 0.07 eV (5.8%), a wider cell (where the site was the same) by 0.02 eV (1.8%), and more held layers by 0.10 eV (8.0%), where the percentages are of those energies' mean size. The film is taken to be this form of the crystal, though it may grow in another, or be amorphous.", "method": "Plane-wave PAW DFT. rev-vdW-DF2 made the structures and vibrations, from starts that learned potentials proposed, and r²SCAN+rVV10, optB88-vdW and RPBE are single points on those structures. optB88-vdW is close kin to rev-vdW-DF2, so their agreement shows little, and RPBE has no dispersion, so it binds large fragments too weakly. A star marks what is adsorbed. Each fragment is alone in its cell on a clean face, where a film that grows is crowded and rough. Energies are electronic, with no zero-point energy unless they say so. The slab is Al64Cu24, with its lowest 48 atoms held, in a cell of 1.46 nm² by 22.5 Å, with a dipole correction. Its k-mesh is 3×3 for structures and 3×3 for energies, which are extrapolated from a Gaussian smearing of 0.2 eV. Each energy had a search for lower electronic states. rev-vdW-DF2's also tested for a magnet, and the other methods have spin only where it found one. Free molecules and solids were relaxed in rev-vdW-DF2 too, in cells and meshes of their own, and each method has one cutoff for them and the slab. Atoms count as bonded within 1.22 times the sum of their covalent radii plus 0.1 Å, and hollows of different stacking aren't told apart. Wavenumbers are with the slab held still, so by the reduced mass the stretch of a bond to one of its atoms is too low, by up to about half where that atom is much the lighter.", "search": "The learned potential PET-MAD relaxed 40 starts, which were made by docking it at random sites. It then tried 16 changes to the lowest. Another learned potential relaxed 96 more starts. DFT relaxed 3 of the proposed structures.", "known_errors": ["Against 9 binding energies of H, O and small molecules on Ru, Rh and Ir, derived from measurements, the mean absolute error was 0.33 eV (29% of the mean size) in rev-vdW-DF2, 0.49 (43%) in r²SCAN+rVV10, 0.33 (29%) in optB88-vdW and 0.29 (25%) in RPBE. In rev-vdW-DF2, all of them were too strong. RPBE's error is mostly that of NH₃ and two alkanes, which it binds too weakly or not at all. In rev-vdW-DF2, 7 differences between them of over 0.2 eV (0.61 on average) were 25% off, and 100% had the right sign. So rev-vdW-DF2 missed our pass mark (0.2 eV and 25%, with differences under 50% off and 85% right in sign). Trends between faces are barely tested. No measured case had a halogen, a precursor or a large ligand, or was on Mo or a compound.", "A random 75 early fragments were searched again, about three times as hard and from another seed. In rev-vdW-DF2 that found a state over 0.1 eV lower (3% of a mean formation energy) in 6 of them, by at most 0.8 eV. The larger ones among them had had about 50 to 65 starts on PET-MAD, where later ones have 112."], "adsorption_energy_eV": {"reaction": "C2H4(g) → C2H4*", "rev-vdW-DF2": -1.19, "r²SCAN+rVV10": -1.44, "optB88-vdW": -1.24, "RPBE": -0.69, "range": "0.75 eV, 66% of their mean size (0.25 eV without RPBE)", "signs": "agree"}, "formation_energy_eV": {"reaction": "2 CH4(g) → C2H4* + 2 H2(g)", "rev-vdW-DF2": 1.17, "r²SCAN+rVV10": 1.18, "optB88-vdW": 1.08, "RPBE": 1.74, "range": "0.66 eV, 51% of their mean size (0.10 eV without RPBE)", "signs": "agree"}, "desorption": {"about": "Whole, by detailed balance with an ideal gas, assuming that every collision sticks with no barrier, on 15 sites a nm². It may react sooner. The adsorbate's atoms vibrate harmonically on a rigid slab, with imaginary modes and those under 50 cm⁻¹ raised to that, which understates the entropy of what is loosely bound.", "°C": [200, 300, 400], "rev-vdW-DF2_zero_point_change_on_adsorbing_eV": 0.03, "free_energy_of_adsorption_at_10_Pa_eV": {"rev-vdW-DF2": [0.03, 0.28, 0.53], "r²SCAN+rVV10": [-0.22, 0.03, 0.28], "optB88-vdW": [-0.02, 0.23, 0.48], "RPBE": [0.53, 0.78, 1.03]}, "log10_rate_constant_per_s": {"rev-vdW-DF2": [4.5, 6.6, 8.1], "r²SCAN+rVV10": [1.8, 4.4, 6.2], "optB88-vdW": [4.0, 6.2, 7.7], "RPBE": [9.8, 11.0, 11.8], "range": [8.0, 6.6, 5.6], "range_without_RPBE": [2.7, 2.2, 1.9]}}, "in_rev-vdW-DF2": {"bonded": "C to 1 Al (×2)", "bonds_to_the_slab_Å": {"C1–Al(s)": [2.01], "C4–Al(s)": [2.01]}, "own_bonds_Å": {"C1–H2": 1.11, "C1–H3": 1.11, "C1–C4": 1.54, "C4–H5": 1.11, "C4–H6": 1.1}, "bader_charge_e": -1.36, "bader_charges_e": {"C1": -0.65, "H2": -0.03, "H3": -0.01, "C4": -0.65, "H5": -0.03, "H6": -0.01}, "work_function_eV": {"clean": 4.06, "with_it": 4.05}, "largest_move_of_a_slab_atom_Å": 0.51, "wavenumbers_cm-1": "112 139 219 415 468 548 624 948 968 996 1130 1196 1376 1378 2883 2889 2922 2936", "poses_and_their_eV_above_it_on_the_structures_mesh": [["C to 1 Al (×2)", 0.0], ["C to 1 Al (×2)", 0.19], ["C to 2 Al; C to 1 Al", 0.29]], "structure_Å": "C1 0.00 0.00 2.00; H2 0.82 -0.71 2.21; H3 0.04 0.75 2.81; C4 -1.36 -0.74 2.00; H5 -2.18 -0.03 2.21; H6 -1.40 -1.49 2.81; Al(s) 0.55 0.87 0.27; Al(s) -1.91 -1.60 0.27"}, "run_times": ["a search for a fragment's poses with the learned potential PET-MAD (94 atoms): 179 s on 16 vCPUs (AMD EPYC).", "relaxations with a learned potential, and not DFT (94 atoms): 12 s on one shared H100.", "rev-vdW-DF2 relaxation of a slab, 4 runs (88 to 94 atoms): 45 to 168 s each on 16 vCPUs (AMD EPYC).", "rev-vdW-DF2 single point on a slab, with a search for lower electronic states, 3 runs (88 to 94 atoms): 23 to 290 s each on 16 vCPUs (AMD EPYC).", "r²SCAN+rVV10 single point on a slab, with a search for lower electronic states, 2 runs (88 to 94 atoms): 96 to 134 s each on 16 vCPUs (AMD EPYC).", "optB88-vdW single point on a slab, with a search for lower electronic states, 2 runs (88 to 94 atoms): 29 to 58 s each on 16 vCPUs (AMD EPYC).", "RPBE single point on a slab, with a search for lower electronic states, 2 runs (88 to 94 atoms): 28 to 40 s each on 16 vCPUs (AMD EPYC).", "rev-vdW-DF2 force constants of an adsorbate by finite differences in the DFT code (94 atoms): 1,035 s on 16 vCPUs (AMD EPYC)."]}